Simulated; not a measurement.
{"formula": "LaHoPdSe3", "space_group": "P2_1/m", "property": "Bader charges", "method": {"name": "r²SCAN, with Bader's analysis of the density", "program": "our DFT code", "known_error": "In our tests on ten compounds of lanthanides with 4f in the core, our DFT code's charge on the lanthanide was 0.03 to 0.08 e higher than VASP's, and no other element's differed by more."}, "notes": ["Sites are numbered by element in the order of the structure's list, and are given only where an element's atoms differ by 0.05 e or more.", "A Bader charge is not an oxidation state: in a salt it's usually smaller, and in an alloy it also counts how the atoms share the space.", "Our own script averages the atoms' charges, and gives any maximum of the density on a bond between two like atoms of a non-metal or metalloid to those atoms.", "The remaining notes are on the crystal's structure and ground state.", "Ho is calculated as trivalent, with its 4f electrons held in the core, so their moment and levels are left out. Its PAW file is pslibrary's, regenerated with an added f projector that was set by agreement with VASP."], "caution": "The crystal's structure or ground state is in some doubt; see the notes after the results.", "structure": {"cell": {"a": 7.745, "b": 4.039, "c": 9.597, "beta": 104.58}, "sites": [["La", "2e", 0.2262, 0.25, 0.2948], ["Ho", "2e", 0.6933, 0.25, 0.1728], ["Pd", "2e", 0.0951, 0.25, 0.5969], ["Se", "2e", 0.06, 0.25, 0.8537], ["Se", "2e", 0.5787, 0.25, 0.8586], ["Se", "2e", 0.7089, 0.25, 0.4659]], "relaxed_in": "r²SCAN", "starting_structure": "a calculated one from the Alexandria database"}, "values": {"mean_charges_e": {"La": 1.79, "Ho": 1.84, "Pd": -0.27, "Se": -1.12}, "charges_of_unlike_sites_e": {"Se1": -1.1, "Se2": -1.29, "Se3": -0.96}, "mean_basin_volumes_Å3": {"La": 21.8, "Ho": 15.5, "Pd": 19.4, "Se": 29.5}}, "ground_state": {"method": "r²SCAN", "program": "our DFT code", "energy_above_hull_meV_per_atom": 25, "magnetic_order_without_4f_moments": "none"}, "notes_on_the_results": {"notes": ["The remaining notes are on the crystal's structure and ground state.", "In r²SCAN, a gap as narrow as this crystal's is often half the real one, or less."]}, "run_times": {"this_property": ["Our DFT code, r²SCAN single point with Bader charges (12 atoms, 140 k-points): 57 s on 4 vCPUs (Intel Xeon)."]}}